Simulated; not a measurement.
{"formula": "Y2CoFeO6", "space_group": "C2/m", "property": "effective masses", "method": {"name": "r²SCAN+U without spin–orbit coupling or phonons, as the bare bands' conductivity masses, averaged over each edge's carriers at 300 K", "program": "The DFT code and BoltzTraP2 26.3.1", "known_error": "We have no test on magnets, whose masses depend strongly on the functional and the U."}, "notes": ["A carrier's mass is the harmonic mean over directions.", "The distance to the next band is the least at one k-point, among the states within 0.1 eV of the edge.", "A density-of-states mass is that of one band with both spins which would hold as many carriers.", "The moments are held in their order, which a real crystal may have lost at 300 K. Another order, even of nearly the same energy, can halve or double a heavy mass.", "These masses can depend strongly on the U, and with the same U two codes differed by a quarter in one of our tests. Real carriers in such a crystal may hop as small polarons, which are left out.", "Coordinates of k are in the reciprocal axes of the conventional cell.", "The remaining notes are on the crystal's structure and ground state.", "In our tests on oxides, the gap in r²SCAN with a U missed measured ones by 0.5 eV on average, and was about as often too wide as too narrow.", "r²SCAN+U can choose the wrong magnetic order, or give one to a crystal that really has none."], "values": {"electron_mass_mₑ": 1.2, "electron_masses_by_direction_mₑ": {"at 6° from the normal to the bc plane": 0.71, "along b": 1.8, "at 6° from c": 2.0}, "electron_density_of_states_mass_mₑ": 0.81, "effective_density_of_conduction_states_at_300_K_per_cm3": 1.8e+19, "conduction_bottom_at": "Γ", "distance_to_the_next_conduction_band_of_its_spin_eV": 0.22, "distance_to_the_conduction_bottom_of_the_other_spin_eV": 0.54, "hole_mass_mₑ": 1.0, "hole_masses_by_direction_mₑ": {"along b": 0.64, "at 4° from c": 0.74, "at 4° from the normal to the bc plane": 16}, "hole_density_of_states_mass_mₑ": 1.1, "effective_density_of_valence_states_at_300_K_per_cm3": 3e+19, "valence_top_at": "zone-boundary point k = (1, 0, −0.5)", "distance_to_the_next_valence_band_of_its_spin_eV": 0.28, "distance_to_the_valence_top_of_the_other_spin_eV": 0.34}, "structure": {"cell": {"a": 9.249, "b": 5.297, "c": 5.357, "beta": 124.52}, "sites": [["Y", "4i", 0.2523, 0, 0.7722], ["Co", "2a", 0, 0, 0], ["Fe", "2d", 0, 0.5, 0.5], ["O", "4i", 0.2452, 0, 0.3504], ["O", "8j", 0.0604, 0.2468, 0.8158]], "relaxed_in": "r²SCAN+U (U = 2.3 eV on Co and 2.5 eV on Fe)", "starting_structure": "a calculated one from the Alexandria database"}, "ground_state": {"method": "r²SCAN+U", "program": "dft", "energy_above_hull_meV_per_atom": 49, "magnetic_order": "ferromagnetic"}, "notes_on_the_results": {"notes": ["The remaining notes are on the crystal's structure and ground state.", "The crystal's relaxation began in space group R-3 with 10 atoms in the primitive cell, and didn't keep that symmetry.", "Another structure of this formula, one built by analogy with a form of Sm₂CoFeO₆, in space group P2_1/c, lies 33 meV per atom below the crystal."]}, "run_times": {"this_property": ["r²SCAN+U single point with band energies, 5 runs (10 atoms, 7×7×7 k-mesh, spin-polarised): from 92 s (bands at 306 k-points) to 2.5 min (bands at 320 k-points) on 4 vCPUs (Intel Xeon), summing to 9.9 min.", "BoltzTraP2, band interpolation and Boltzmann transport (10 atoms, 5 bands, 798 irreducible k-points): 26 s on 4 vCPUs (AMD EPYC).", "Together these used 41 vCPU-minutes."]}}